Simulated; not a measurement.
{"layers_of": "NH3", "formula": "H3N", "series": "Only the coverage changes.", "face": "TiN(100)", "about": "Part of a network of reactions for the thermal atomic layer deposition of TiN on itself. The slab was cut from the crystal at rev-vdW-DF2's lattice (a = 4.230 Å), and is 6.4 Å thick, with its lowest 50% of atoms held and N and Ti outermost. In rev-vdW-DF2 it had the lowest surface energy of 6 endings with the film's own formula, of 6 low-index faces that aren't polar, each in its smallest cell. In rev-vdW-DF2's tests of this slab with Cl, CO and an adatom, a finer k-mesh than the energies' moved an energy of adsorption by up to 0.03 eV (1.4%), a wider cell (where the site was the same) by 0.010 eV (0.5%), and more held layers by 0.12 eV (6.2%), where the percentages are of those energies' mean size. Its low work function can bring the program's warning of density in the vacuum, but 7.5 Å more vacuum moved the energies of NH₃, NH₂ and Br by under 0.001 eV (0.1% of their binding). Vibrations are taken on a rigid slab, so by the reduced mass the stretch of a bond to one of its N, other than H's, can be a quarter or more too low.", "method": "Plane-wave PAW DFT in our DFT code. rev-vdW-DF2 made the structures and vibrations, from starts that learned potentials proposed, and r²SCAN+rVV10, optB88-vdW and RPBE are single points on those structures. optB88-vdW is close kin to rev-vdW-DF2, so their agreement shows little. RPBE has no dispersion, so it binds large fragments too weakly, to the slab and to each other. A star marks what is adsorbed. Energies are electronic, with no zero-point energy unless they say so. PET-MAD ran with D3 dispersion. The slab is Ti48N48, with its lowest 48 atoms held, in a cell of 1.07 nm² by 22.5 Å, with a dipole correction. Its k-mesh is 2×2 shifted for structures and 3×3 for energies, which are extrapolated from a Gaussian smearing of 0.2 eV. Each energy had a search for lower electronic states. rev-vdW-DF2's also tested for a magnet, and the other methods have spin only where it found one. Each layer is the lowest that was found with every copy whole and touching the slab, and with no atom of the slab over about 1.8 Å from its site. It has to repeat with the cell, so an order that doesn't fit is missed. Copies may not come within bonding distance, of about 1.25 single bonds, except by metal, Si or B atoms, or as bare P. Nothing here tests a layer against breaking up, or against a compound of the film.", "known_errors": ["Against 9 binding energies of H, O and small molecules on Ru, Rh and Ir, derived from measurements, the mean absolute error was 0.33 eV (29% of the mean size) in rev-vdW-DF2, 0.49 (43%) in r²SCAN+rVV10, 0.33 (29%) in optB88-vdW and 0.29 (25%) in RPBE. In rev-vdW-DF2, all of them were too strong. RPBE's error is mostly that of NH₃ and two alkanes, which it binds too weakly or not at all. In rev-vdW-DF2, 7 differences between them of over 0.2 eV (0.61 on average) were 25% off, and 100% had the right sign. So rev-vdW-DF2 missed our pass mark (0.2 eV and 25%, with differences under 50% off and 85% right in sign). Trends between faces are barely tested. No measured case had a halogen, a precursor or a large ligand, or was on Mo or a compound.", "Against the 7 densest layers seen in vacuum on Ru and Rh, the mean absolute error was 0.10 of a layer (17% of the mean size) in rev-vdW-DF2, 0.14 (23%) in r²SCAN+rVV10, 0.10 (17%) in optB88-vdW and 0.08 (14%) in RPBE. Ours end where one more molecule binds by under 30 kT, partly at assumed temperatures, and Cl's and Br's were 56% and 31% too dense in rev-vdW-DF2, though slow sticking may limit the measured ones. Against 2 measured falls of binding with coverage on Ru, the mean absolute error was 0.18 eV (41% of the mean size) in rev-vdW-DF2, 0.15 (34%) in r²SCAN+rVV10, 0.18 (40%) in optB88-vdW and 0.07 (16%) in RPBE. So rev-vdW-DF2 met our pass mark (20% in the layers, and 0.2 eV and 50% in the falls). No measured case was of a large ligand, or on Mo or a compound.", "For 42 random fragments and faces, a search twice as long from another seed differed by 0.010 eV a copy on average over 216 counts (4% of their mean change with coverage), and 0.24 at worst, where no atom of the slab had moved by over 0.8 Å. Where one had, it was 0.037 eV a copy on average over 69 counts (11% of their mean change with coverage), and 0.23 at worst.", "In 54 random cases with no spin in the narrower cells, VASP's r²SCAN+rVV10 gave the changes in a copy's mean energy with coverage within 0.011 eV of this program's on average (2.4% of their mean size), and 0.05 eV at worst."], "search": "At each count the learned potential PET-MAD began 64 to 96 relaxations, of ordered and random arrangements and of changes to the lowest. Another learned potential also ranked the lowest, with short anneals. DFT relaxed up to 4 of each count, and a lower one may exist.", "reaction": "NH3(g) → NH3*", "how_to_read": "A further copy's energy is the mean for those added since the row before. Structures have z from the clean slab's highest atom, and leave out H. Distances between copies leave out H. Only the last listed copy vibrates, with everything else still, and it needn't be a typical one.", "clean_face_in_rev-vdW-DF2": {"sides_Å": [[10.78, 0.0], [-4.15, 9.96]], "repeats_of_its_smallest_cell": 12, "work_function_eV": 3.17, "highest_atoms_Å": "Ti 2.91 7.05 -2.17; Ti 5.40 5.39 -2.17; Ti 7.89 3.73 -2.17; Ti -1.24 6.22 -2.17; Ti 1.25 4.56 -2.17; Ti 3.74 2.90 -2.17; Ti 6.23 1.24 -2.17; Ti 4.57 9.54 -2.17; Ti -0.40 2.08 -2.17; Ti 2.08 0.42 -2.17; Ti 0.42 8.71 -2.17; Ti 7.06 7.88 -2.17; N 2.50 9.13 -2.15; N 4.99 7.47 -2.14; N 7.48 5.81 -2.15; N -1.65 8.30 -2.14; N 0.84 6.64 -2.14; N 3.33 4.98 -2.15; N 5.82 3.32 -2.14; N 8.31 1.66 -2.14; N -0.82 4.15 -2.15; N 1.67 2.49 -2.15; N 4.16 0.83 -2.15; N 0.01 0.00 -2.14; Ti 2.50 9.13 -0.15; Ti 4.99 7.47 -0.15; Ti 7.48 5.81 -0.15; Ti -1.65 8.30 -0.15; Ti 0.84 6.64 -0.15; Ti 3.33 4.98 -0.15; Ti 5.82 3.32 -0.15; Ti 8.31 1.66 -0.15; Ti -0.82 4.15 -0.15; Ti 1.67 2.49 -0.15; Ti 4.16 0.83 -0.15; Ti 0.01 0.00 -0.15; N 2.91 7.05 0.00; N 5.40 5.39 0.00; N 7.89 3.73 0.00; N -1.23 6.22 0.00; N 1.25 4.56 0.00; N 3.74 2.90 0.00; N 6.23 1.24 0.00; N 4.57 9.54 0.00; N -0.41 2.07 0.00; N 2.08 0.41 0.00; N 0.42 8.71 0.00; N 7.06 7.88 0.00"}, "layers": [{"copies": 1, "per_nm²": 0.9, "each_further_copy_eV": {"rev-vdW-DF2": -0.86, "r²SCAN+rVV10": -0.93, "optB88-vdW": -0.89, "RPBE": -0.37, "range": "0.56 eV, 73% of their mean size (0.07 eV without RPBE)", "signs": "agree"}, "in_rev-vdW-DF2": {"copies_by_their_bonds": {"N to 1 Ti": 1}, "bonds_to_the_slab_Å": {"N–Ti": "2.29"}, "mean_bader_charge_e": 0.03, "work_function_eV": 2.63, "largest_move_of_a_slab_atom_Å": 0.09, "the_last_copy's_wavenumbers_cm-1": "30 115 122 283 484 492 1111 1583 1599 3331 3447 3455", "structure_Å": "N 10.00 4.17 2.23"}}, {"copies": 4, "per_nm²": 3.7, "each_further_copy_eV": {"rev-vdW-DF2": -0.78, "r²SCAN+rVV10": -0.85, "optB88-vdW": -0.82, "RPBE": -0.28, "range": "0.57 eV, 84% of their mean size (0.07 eV without RPBE)", "signs": "agree"}, "mean_of_all_copies_eV": {"rev-vdW-DF2": -0.8, "r²SCAN+rVV10": -0.87, "optB88-vdW": -0.83, "RPBE": -0.3}, "in_rev-vdW-DF2": {"copies_by_their_bonds": {"N to 1 Ti": 4}, "bonds_to_the_slab_Å": {"N–Ti": "2.30"}, "to_the_nearest_other_copy_Å": "4.36", "mean_bader_charge_e": -0.07, "work_function_eV": 2.29, "largest_move_of_a_slab_atom_Å": 0.08, "the_last_copy's_wavenumbers_cm-1": "103 113 120 278 476 479 1090 1570 1585 3274 3396 3405", "structure_Å": "N 8.36 1.74 2.23; N 5.07 7.41 2.23; N 0.79 6.56 2.23; N 4.08 0.88 2.23"}}, {"copies": 6, "per_nm²": 5.6, "each_further_copy_eV": {"rev-vdW-DF2": -0.7, "r²SCAN+rVV10": -0.8, "optB88-vdW": -0.76, "RPBE": -0.12, "range": "0.68 eV, 114% of their mean size (0.10 eV without RPBE)", "signs": "agree"}, "mean_of_all_copies_eV": {"rev-vdW-DF2": -0.77, "r²SCAN+rVV10": -0.85, "optB88-vdW": -0.81, "RPBE": -0.24}, "in_rev-vdW-DF2": {"copies_by_their_bonds": {"N to 1 Ti": 6}, "bonds_to_the_slab_Å": {"N–Ti": "2.31"}, "to_the_nearest_other_copy_Å": "3.23", "mean_bader_charge_e": -0.1, "work_function_eV": 2.43, "largest_move_of_a_slab_atom_Å": 0.08, "the_last_copy's_wavenumbers_cm-1": "111 153 207 269 466 472 1097 1573 1581 3241 3357 3372", "structure_Å": "N 4.09 0.73 2.23; N 4.93 7.37 2.23; N -0.89 4.05 2.23; N 6.71 10.06 2.23; N 0.91 6.73 2.23; N 5.88 3.41 2.23"}}, {"copies": 8, "per_nm²": 7.5, "each_further_copy_eV": {"rev-vdW-DF2": -0.43, "r²SCAN+rVV10": -0.52, "optB88-vdW": -0.49, "RPBE": 0.21, "range": "0.73 eV, 177% of their mean size (0.09 eV without RPBE)", "signs": "differ, but only by RPBE's"}, "mean_of_all_copies_eV": {"rev-vdW-DF2": -0.68, "r²SCAN+rVV10": -0.77, "optB88-vdW": -0.73, "RPBE": -0.13}, "in_rev-vdW-DF2": {"copies_by_their_bonds": {"N to 1 Ti": 8}, "bonds_to_the_slab_Å": {"N–Ti": "2.33 to 2.37"}, "to_the_nearest_other_copy_Å": "3.07 to 3.54", "mean_bader_charge_e": -0.12, "work_function_eV": 2.44, "largest_move_of_a_slab_atom_Å": 0.08, "the_last_copy's_wavenumbers_cm-1": "152 190 228 239 433 457 1070 1556 1585 3257 3368 3386", "structure_Å": "N 5.17 7.36 2.25; N 2.15 9.21 2.25; N 8.52 1.37 2.25; N -1.17 4.23 2.25; N 5.65 3.44 2.25; N -1.82 8.42 2.25; N 1.85 2.38 2.25; N 1.05 6.34 2.25"}}, {"copies": 12, "per_nm²": 11.2, "each_further_copy_eV": {"rev-vdW-DF2": -0.07, "r²SCAN+rVV10": -0.2, "optB88-vdW": -0.11, "RPBE": 0.61, "range": "0.81 eV, 327% of their mean size (0.13 eV without RPBE)", "signs": "differ, but only by RPBE's"}, "mean_of_all_copies_eV": {"rev-vdW-DF2": -0.48, "r²SCAN+rVV10": -0.58, "optB88-vdW": -0.52, "RPBE": 0.12}, "in_rev-vdW-DF2": {"copies_by_their_bonds": {"N to 1 Ti": 12}, "bonds_to_the_slab_Å": {"N–Ti": "2.58"}, "to_the_nearest_other_copy_Å": "2.99", "mean_bader_charge_e": -0.06, "work_function_eV": 2.27, "largest_move_of_a_slab_atom_Å": 0.02, "the_last_copy's_wavenumbers_cm-1": "161 224 275 321 511 563 1156 1575 1611 3247 3337 3351", "structure_Å": "N 7.07 5.73 2.42; N 4.58 7.39 2.42; N 6.24 9.88 2.42; N 2.09 9.04 2.42; N 7.90 1.58 2.42; N -1.22 4.07 2.42; N 3.75 0.75 2.42; N 5.41 3.24 2.42; N -2.06 8.22 2.42; N 1.27 2.41 2.42; N 2.92 4.90 2.42; N 0.43 6.56 2.42"}}], "denser_layers": "With 13 copies PET-MAD's relaxations left no such layer: a copy rose out of contact with the slab (32 starts). DFT didn't try that count. So the last row is where the search ended, and a real layer may saturate before or after it.", "whether_the_methods_agree_on_further_copies": {"margin_eV": 0.05, "on_each_member's_sign": {"agree": 3, "disagree": 2}, "on_each_pair's_order": {"agree": 9, "disagree": 0, "too_close_to_tell": 1}}, "at_equilibrium": {"about": "Which of these counts, or none, has the lowest free energy under 10 Pa of NH3 as an ideal gas. Every copy is given the last one's harmonic vibrations, or the nearest row's where that copy isn't bound as most are, with modes under 50 cm⁻¹ raised to that. The entropy of their arrangement is left out, so it's rough, and it says nothing of how fast the layer forms, or of whether it reacts instead.", "°C": [200, 300, 400], "copies": {"rev-vdW-DF2": [0, 0, 0], "r²SCAN+rVV10": [0, 0, 0], "optB88-vdW": [0, 0, 0], "RPBE": [0, 0, 0]}, "the_next_lowest_in_rev-vdW-DF2": ["1, at +0.24 eV a cell", "1, at +0.46 eV a cell", "1, at +0.67 eV a cell"]}, "run_times": ["a search for a fragment's layers with the learned potential PET-MAD (160 atoms): 2,950 s on 16 vCPUs (AMD EPYC).", "anneals by molecular dynamics, and relaxations with a learned potential, and not DFT, 5 runs (100 to 144 atoms): 106 to 148 s each on one shared H100.", "relaxations with a learned potential, and not DFT, 5 runs (100 to 144 atoms): 1 to 2 s each on one shared H100.", "rev-vdW-DF2 relaxation of a slab in our DFT code, 16 runs (96 to 144 atoms): 63 to 552 s each on 16 vCPUs (AMD EPYC, Intel Xeon).", "rev-vdW-DF2 single point on a slab in our DFT code, with a search for lower electronic states, 7 runs (96 to 144 atoms): 50 to 788 s each on 16 vCPUs (AMD EPYC, Intel Xeon).", "r²SCAN+rVV10 single point on a slab in our DFT code, with a search for lower electronic states, 6 runs (96 to 144 atoms): 131 to 203 s each on 16 vCPUs (AMD EPYC).", "optB88-vdW single point on a slab in our DFT code, with a search for lower electronic states, 6 runs (96 to 144 atoms): 51 to 214 s each on 16 vCPUs (AMD EPYC, Intel Xeon).", "RPBE single point on a slab in our DFT code, with a search for lower electronic states, 6 runs (96 to 144 atoms): 42 to 74 s each on 16 vCPUs (AMD EPYC, Intel Xeon).", "rev-vdW-DF2 force constants of an adsorbate by finite differences in our DFT code, 5 runs (100 to 144 atoms): 319 to 1,243 s each on 16 vCPUs (AMD EPYC, Intel Xeon)."]}